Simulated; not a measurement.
{"title": "Br* + H* → HBr(g), at facing atoms of two dimer rows (Si–Br and Si–H) on Si(001)-2×1", "sort": "recombinative desorption", "process": "epitaxy on Si from the vapour, or its doping, pretreatment or contamination", "equation": "Br* + H* → HBr(g)", "surface": "Si(001)-2×1: rows of dimers, eight to a cell. It is clean but for the reacting site. The site is facing atoms of two dimer rows (Si and Si), of which the first bears Br and the second H. In the equation, * marks a group on the surface.", "series": [{"series": "recombinative desorption, as the reaction changes (crystal: Si; face: (001)-2×1; cover of the other sites: none; site: facing atoms of two dimer rows)", "what_changes": "the reaction", "here": "Br* + H* → HBr(g), at facing atoms of two dimer rows (Si–Br and Si–H)"}, {"series": "recombinative desorption, as the site changes (reaction: Br* + H* → HBr(g); crystal: Si; face: (001)-2×1; cover of the other sites: none)", "what_changes": "the site", "here": "at facing atoms of two dimer rows (Si–Br and Si–H)"}, {"series": "recombinative desorption, as the crystal changes (reaction: Br* + H* → HBr(g); face: (001)-2×1; cover of the other sites: none; site: facing atoms of two dimer rows)", "what_changes": "the crystal", "here": "Si, at facing atoms of two dimer rows (Si–Br and Si–H)"}, {"series": "recombinative desorption, as the cover of the other sites changes (reaction: Br* + H* → HBr(g); crystal: Si; face: (001)-2×1; at facing atoms of two dimer rows (Si–Br and Si–H))", "what_changes": "the cover of the other sites", "here": "none"}, {"series": "recombinative desorption, as the site's atoms change (reaction: Br* + H* → HBr(g); crystal: Si; face: (001)-2×1; cover of the other sites: none; site: facing atoms of two dimer rows)", "what_changes": "the site's atoms", "here": "at facing atoms of two dimer rows (Si–Br and Si–H)"}], "method": {"slab": "The slab has 7 atomic layers, and was built at the bulk's r²SCAN+rVV10 lattice constants. Its lowest two layers are held, as is the underside's ending of H. The top's reconstruction and cover were chosen, and weren't tested against others. For this record DFT relaxed all but the 64 held atoms of the slab's 146 (Si₁₁₂H₃₃Br), in a periodic cell of 15.37 by 15.37 Å at 90° (2.36 nm²) that is 22.5 Å high.", "dft": "Plane-wave PAW DFT in our DFT code, with a cutoff of 510 eV (around which the plane waves fade out), the single k-point (0.25, 0.25), Gaussian smearing of 0.02 eV and a dipole correction. Each gas is one molecule in a box, at the same cutoff. Structures were converged on r²SCAN+rVV10's own forces, to 0.03 eV/Å unless a doubt says otherwise, by our optimiser, in which a learned potential only chooses the next point. Each energy is then a single point with a search for lower electronic states, magnetic ones included. The values in HSE06-D3(BJ), rev-vdW-DF2 and RPBE are such single points on r²SCAN+rVV10's structures, and not those methods' own minima or saddles. RPBE has no dispersion term, so can put a state that dispersion binds, as it does a large adsorbed molecule, far too high.", "search": "Paths were searched with the potential PET-MAD (PET-MAD-S 1.6, learned from r²SCAN without spin), with D3(BJ) added. From 1 choice of reacting atoms it relaxed 80 poses with the bonds half made, tried to climb from 1 of them to saddles, and drove the bonds from 10 other starts, and found 10 paths, repeats included. One of the lowest paths was then tried in DFT. A lower path, or another reaction altogether, may exist.", "zero_point_terms": "They are harmonic, from the vibrations of 10 atoms at and around the reacting bonds, with all the others held. Each is for r²SCAN+rVV10's own states, and needn't suit a method whose value is between others."}, "known_errors": ["This sort of step missed our check against measurements. Against 6 measured barriers to the desorption of H₂ from Si, Ge and diamond, and of HCl and HBr from Ge, with zero-point terms added and the lowest of our mechanisms for each, r²SCAN+rVV10 was off by 0.33 eV on average (15% of their mean size), and too high in 4. On the same structures the error was 0.34 eV (15%) in HSE06-D3(BJ), 0.43 eV (19%) in rev-vdW-DF2, 0.49 eV (21%) in RPBE. Of 8 differences over 0.3 eV between those cases, r²SCAN+rVV10 had the right sign in 8, and was off by 0.63 eV (39%) on average. Most of the references rest on desorption peaks with an assumed prefactor, and are uncertain by about 15%. The largest misses, on diamond, are each for one mechanism. ", "In 94 random steps of this kind, a second search with two to four times the tries found a path more than 0.1 eV lower, or one with no barrier, in 6, where barriers averaged 1.0 eV. Six slower ones hadn't ended, and neither search can find a mechanism that wasn't among its routes.", "On our structures, mostly of non-metals, VASP's single points repeated 133 of r²SCAN+rVV10's barriers to 0.008 eV on average (1% of their mean size), and 159 reaction energies to 0.012 eV (1%). A finer k-mesh moved such values by under 0.01 eV on average (under 1%), and by 0.17 eV at most.", "Energies are electronic ones, extrapolated to no smearing, with no zero-point, thermal or entropy terms and no spin–orbit coupling. They hold for this slab and coverage, and the slab's size wasn't varied for this case."], "doubts": ["Some of these results are doubtful; see the notes after them."], "reacting_bonds": {"site_and_mechanism": "the two groups join and leave", "bonds_to_form": ["Br146–H145"], "bonds_to_break": ["Si10–H145"], "bonds_free_to_break_or_stay": ["Si11–Br146"]}, "outcome": "No saddle was found. The atoms were dragged into the product's bonding, and fell out of it when they were let go. So as far as it was followed, the step needs only the rise to the products apart. The rest of the way to the gas wasn't calculated.", "values": [{"quantity": "rise with no saddle", "definition": "The energy of the products apart less that of the surface before the step. r²SCAN+rVV10 found no saddle on the way. The other methods didn't test for one.", "eV": {"r²SCAN+rVV10": 2.82, "HSE06-D3(BJ)": 2.72, "rev-vdW-DF2": 2.35, "RPBE": 1.99}, "agreement": "The slab's 3 methods with dispersion span 0.47 eV, or 17% of r²SCAN+rVV10's value.", "zero_point_term_to_add_eV": {"r²SCAN+rVV10": -0.09}}, {"quantity": "reaction energy", "definition": "The energy of the products apart less that of the surface before the step. It's negative where the step releases energy. The surface after is the lowest of 3 relaxed forms.", "eV": {"r²SCAN+rVV10": 2.82, "HSE06-D3(BJ)": 2.72, "rev-vdW-DF2": 2.35, "RPBE": 1.99}, "agreement": "The slab's 3 methods with dispersion agree on the sign, and span 0.47 eV, or 17% of r²SCAN+rVV10's value. RPBE, without dispersion, has the same sign as r²SCAN+rVV10.", "zero_point_term_to_add_eV": {"r²SCAN+rVV10": -0.09}}], "notes": ["HSE06-D3(BJ)'s values are less sure, since the program warned of the surface before the step and the surface after the step (dispersion reference change)."], "states": {"about": "All of these are r²SCAN+rVV10's, unless a key names another method. An atom's number is its place in the cell, and a bonded neighbour is any atom within about 1.3 times the sum of the covalent radii, which at a saddle can be a mere contact. Energies count from the surface before the step, with any arriving gas far away. Stiff vibrations are the harmonic ones above 1300 cm⁻¹, of the atoms around the reacting bonds alone. Bader's charges are left out where their basins were doubtful, and on a slab with covalent bonds between like atoms, where their signs can mislead. Löwdin's are on another scale, and are too positive by the electrons that their orbitals miss, as their mean shows. Atoms' moments are Hirshfeld's. A slab's gap and edges are those of the whole thin slab at its k-points, surface states and underside included, so they aren't the material's own. Those points omit Γ, so they can overstate even the slab's gap, and serve only to compare states. Where a molecule has no bound empty level, its LUMO is a state of its box. The dipole is the whole cell's, and is positive where its positive end is on top.", "in_order": [{"state": "the surface before the step", "is": "a minimum", "energy_eV": 0.0, "lengths_Å": {"Br146–H145": 3.92, "Si10–H145": 1.49, "Si11–Br146": 2.25}, "stiff_vibrations_per_cm": [2179], "bonded_neighbours_Å": {"Si10": "H145 1.49, Si26 2.36, Si22 2.36, Si9 2.39", "Si11": "Br146 2.25, Si23 2.36, Si27 2.36, Si12 2.40", "H145": "Si10 1.49", "Br146": "Si11 2.25"}, "loewdin_charges_e": {"Si10": 0.19, "Si11": 0.3, "H145": -0.03, "Br146": -0.19, "mean of all atoms": 0.04}, "moments_muB": {"cell": 0.0, "Si9": 0.58, "Si12": -0.57}, "gap_eV": {"r²SCAN+rVV10": 0.59, "HSE06-D3(BJ)": 0.92}, "band_edges_from_the_vacuum_eV": {"r²SCAN+rVV10": {"highest_filled": -5.26, "lowest_empty": -4.66}, "HSE06-D3(BJ)": {"highest_filled": -5.41, "lowest_empty": -4.48}}, "dipole_e_Å": -0.34}, {"state": "the path's start", "is": "a minimum", "energy_eV": 0.0, "lengths_Å": {"Br146–H145": 3.92, "Si10–H145": 1.49, "Si11–Br146": 2.25}}, {"state": "the path's end", "is": "no minimum, but the point to which the atoms were dragged", "energy_eV": 2.65, "lengths_Å": {"Br146–H145": 1.42, "Si10–H145": 3.46, "Si11–Br146": 4.51}}, {"state": "the surface after the step", "is": "a minimum", "bonded_neighbours_Å": {"Si10": "Si9 2.34, Si26 2.39, Si22 2.39", "Si11": "Si23 2.33, Si27 2.33, Si12 2.34"}, "loewdin_charges_e": {"Si10": -0.12, "Si11": 0.24, "mean of all atoms": 0.04}, "gap_eV": {"r²SCAN+rVV10": 0.58, "HSE06-D3(BJ)": 0.96}, "band_edges_from_the_vacuum_eV": {"r²SCAN+rVV10": {"highest_filled": -5.34, "lowest_empty": -4.76}, "HSE06-D3(BJ)": {"highest_filled": -5.51, "lowest_empty": -4.55}}, "dipole_e_Å": -0.33}, {"state": "the leaving gas", "is": "a molecule of HBr", "lengths_Å": {"Br146–H145": 1.42}, "stiff_vibrations_per_cm": [2637], "bonded_neighbours_Å": {"H145": "Br146 1.42", "Br146": "H145 1.42"}, "loewdin_charges_e": {"H145": 0.22, "Br146": -0.14, "mean of all atoms": 0.04}, "homo_lumo_gap_eV": {"r²SCAN+rVV10": 6.8, "HSE06-D3(BJ)": 7.31}}]}, "structures": {"about": "Positions in Å of the reacting groups and the atoms that hold them, with the vacuum along +z. The slab is periodic in its plane, so two bonded atoms may be printed a cell apart. The minima and saddles are r²SCAN+rVV10's.", "the path's start": "Si9 0.67 7.69 14.89; Si10 3.05 7.69 15.00; Si11 8.32 7.69 14.93; Si12 10.73 7.69 14.95; Si22 3.74 5.80 13.76; Si23 7.79 5.69 13.79; Si26 3.74 9.57 13.76; Si27 7.79 9.68 13.79; H145 3.61 7.69 16.39; Br146 7.47 7.69 17.01", "the surface after the step": "Si9 0.99 7.69 14.54; Si10 3.21 7.69 15.26; Si11 8.68 7.69 14.54; Si12 10.90 7.69 15.27; Si22 3.74 5.87 13.80; Si23 7.79 5.66 13.80; Si26 3.74 9.50 13.80; Si27 7.79 9.72 13.80"}, "notes_on_the_results": {"doubts": ["A further relaxation, which began with an unpaired electron on each lone dangling bond, lowered the surface before the step by 0.28 eV in r²SCAN+rVV10, and the values use that form. The way to it wasn't calculated, and any other state with two such bonds may be too high by about as much.", "The total spin changes between the surface before the step and the path's start. The crossing between the spin states wasn't calculated, and may lie higher or slow the step.", "The total spin changes between the path's start and the path's end. The crossing between the spin states wasn't calculated, and may lie higher or slow the step."]}, "run_times": ["relaxations with the learned potential PET-MAD and D3(BJ) (146 atoms): 56 s on 8 vCPUs (Intel Xeon).", "r²SCAN+rVV10 relaxation in our DFT code, with the learned potential PET-MAD choosing the steps, 8 runs (144 to 148 atoms): 53 to 316 s each on 16 vCPUs (AMD EPYC, Intel Xeon).", "r²SCAN+rVV10 single point in our DFT code, with a search for lower electronic states, 10 runs (144 to 146 atoms): 126 to 482 s each on 16 vCPUs (AMD EPYC, AMD EPYC 9755, Intel Xeon).", "search for the step's paths with the learned potential PET-MAD and D3(BJ) (146 atoms): 1,487 s on 16 vCPUs (AMD EPYC).", "r²SCAN+rVV10 search for saddles and their ends in our DFT code, with the learned potential PET-MAD choosing the steps (146 atoms): 7,945 s on 16 vCPUs (Intel Xeon).", "r²SCAN+rVV10 relaxation of a molecule in our DFT code, with the learned potential PET-MAD choosing the steps (2 atoms): 44 s on 8 vCPUs (Intel Xeon).", "r²SCAN+rVV10 single point of a molecule in our DFT code, with a search for lower electronic states (2 atoms): 45 s on 8 vCPUs (Intel Xeon).", "rev-vdW-DF2 single point of a molecule in our DFT code, with a search for lower electronic states (2 atoms): 26 s on 8 vCPUs (Intel Xeon).", "RPBE single point of a molecule in our DFT code, with a search for lower electronic states (2 atoms): 16 s on 8 vCPUs (Intel Xeon).", "HSE06-D3(BJ) single point of a molecule in our DFT code, with a search for lower electronic states (2 atoms): 26 s on 8 vCPUs (Intel Xeon).", "rev-vdW-DF2 single point in our DFT code, with a search for lower electronic states, 2 runs (144 to 146 atoms): 83 to 297 s each on 16 vCPUs (AMD EPYC, Intel Xeon Platinum 8488C).", "RPBE single point in our DFT code, with a search for lower electronic states, 2 runs (144 to 146 atoms): 157 to 308 s each on 16 vCPUs (Intel Xeon).", "HSE06-D3(BJ) single point in our DFT code, with a search for lower electronic states, 2 runs (144 to 146 atoms): 19 to 22 s each on one H100.", "r²SCAN+rVV10 force constants by finite differences in our DFT code, 2 runs (144 to 146 atoms): 765 to 2,309 s each on 16 vCPUs (AMD EPYC, Intel Xeon).", "r²SCAN+rVV10 force constants by finite differences in our DFT code (2 atoms): 74 s on 8 vCPUs (Intel Xeon)."]}